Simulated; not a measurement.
{"material": "amorphous SiO₂/largely crystalline HfO₂ with an oxide layer of Na", "family": "dipole layers between amorphous silica and largely crystalline hafnia", "design": {"dopant": "Na", "codopant": null, "share": 50}, "added_cations_1e14_per_cm2": {"Na": 7.26}, "method": "Learned potentials made this structure. NEP89 quenched the two films, and PET-MAD relaxed them, and then, with every mass set to 25 u, melted the middle of the stack at 5000 K, held it at 3200 K for 4.5 ps, cooled it to 1400 K in 9 ps and then to 100 K, and relaxed it. r²SCAN at 500 eV (PAW, Γ point, dipole correction) then relaxed it for up to 12 steps, towards 0.12 eV/Å. Atoms tagged 0 stayed where the potentials put them, and those tagged 2 moved as one body. The undoped stacks' and crystalline oxides' values were calculated beforehand in the DFT code, with the same PAW files. A threshold shift is the vacuum step of a blank, which is the same stack with a layer of HfO₂, less this stack's.", "check_against_measurements": "This method missed its check: for six elements, differences between mean shifts were 0.32 V off, where 0.25 was allowed and predicting no change gives 0.44. That supports a large change's direction, and not its size. The other quantities are unchecked. No measured shift was compared for Na.", "limits": "There is no silicon channel, gate metal or fixed charge, and the layer was put at the interface by hand. The potentials have no explicit long-range electrostatics. PET-MAD's energies favour large dipoles more than r²SCAN's do, so it probably exaggerates differences between layers. The slab's free faces can set its gap. The melt's height is fixed by an assumed volume for each oxide, which the added thickness mostly repeats.", "note": "This is one small glass. Its step scatters from glass to glass by 0.6 to 1.2 V, depending on the layer, so only the mean of many is a prediction. A state's shares are as the DFT code divides it among the atoms, and another division would give other shares.", "zero_of_the_shifts": "The blank only adds HfO₂ to HfO₂, which should shift nothing, yet its vacuum step lies 0.26 ± 0.05 V from that of the stack with no layer, for an unknown cause. So the zero of these shifts is unsure by about that much, and those from the blank were mostly more negative than the measured ones.", "threshold_shift_of_all_cells_V": {"mean": -1.595, "standard_error": 0.097, "cells": 127, "mean_from_the_stack_with_no_layer": -1.33}, "r2SCAN": {"vacuum_step_hafnia_less_silica_eV": -0.738, "slab_gap_eV": 3.921, "highest_filled_state_shares": {"O": 0.9, "Si": 0.0, "Hf": 0.05, "Na": 0.05}, "lowest_empty_state_shares": {"O": 0.62, "Si": 0.13, "Hf": 0.06, "Na": 0.2}, "threshold_shift_V": -0.03, "largest_force_left_eV_per_angstrom": 0.098, "dopants": {"Na": {"effective_coordination_number": 4.08, "oxygen_bond_angstrom": 2.336, "share_of_its_oxygens_on_Si": 0.43, "share_of_its_oxygens_on_Hf": 0.65}}, "Si_O_Si_bridges": 47, "oxygens_on_one_Si": 3, "O_O_bonds": 0}, "structure_from_the_learned_potentials": {"cell_angstrom": [10.5, 10.5, 28.0], "elements": "O Si Si O O Si Si O O Si O O O O O O Si Si O O O O O Si O O O O O Si O O Si Si Si O O O O O Si O Si O O Si O Si O O O O O O Si Si Si O Si O Si O O O O O Si Si Si O O O O O Hf O O O O O Hf O Hf O Hf O O O O Hf O O O O O Hf O Hf Hf O Hf O O Hf Hf O O O O Hf O O Hf O O Hf Hf O Hf Hf O Hf Hf O O O Hf O O O O Hf O Hf O O Hf Hf O O O O O O Na O Na Na O Na Na O Na Na O Na", "tags": "100010010110110111110011000011111010011100101100100110011100101100100111222212212121221211222221122221211212112212211212111111212112211222111111111111111111", "positions_angstrom": [[1.266, 3.604, 10.775], [0.858, 0.258, 6.513], [0.683, 7.931, 6.165], [0.767, 7.976, 7.795], [6.898, 2.243, 13.13], [5.648, 7.048, 6.419], [1.409, 3.101, 6.578], [4.562, 5.867, 12.252], [6.904, 7.275, 5.367], [3.242, 1.32, 11.67], [0.401, 8.935, 12.074], [8.52, 2.298, 8.04], [4.789, 1.727, 11.667], [6.445, 10.38, 12.026], [2.857, 6.079, 7.884], [2.791, 10.335, 12.194], [2.985, 6.225, 12.016], [6.413, 1.499, 11.835], [9.836, 6.74, 10.928], [2.05, 8.941, 10.048], [10.346, 3.455, 6.32], [1.143, 9.414, 5.631], [2.574, 2.421, 12.705], [9.747, 8.329, 11.037], [4.306, 6.373, 5.763], [8.108, 4.556, 6.819], [7.948, 8.412, 7.452], [8.141, 2.042, 5.567], [8.279, 8.76, 11.525], [7.977, 2.916, 9.523], [9.172, 5.222, 12.688], [2.53, 6.173, 10.47], [5.696, 6.388, 11.167], [8.178, 8.204, 5.831], [6.786, 9.146, 11.061], [1.36, 10.481, 8.036], [1.685, 6.778, 5.637], [2.687, 1.567, 10.175], [6.536, 9.435, 9.489], [2.672, 7.749, 12.486], [8.206, 0.493, 6.121], [6.148, 6.028, 7.568], [9.907, 4.729, 14.02], [6.993, 0.261, 7.215], [2.201, 5.058, 12.819], [1.981, 8.992, 11.669], [1.627, 2.932, 8.165], [8.802, 3.104, 6.644], [10.003, 9.211, 9.684], [5.395, 8.51, 7.149], [6.852, 3.969, 9.07], [8.961, 3.822, 10.5], [4.964, 6.214, 9.726], [9.749, 0.4, 6.635], [2.838, 5.842, 6.29], [2.268, 3.03, 9.607], [8.699, 5.467, 10.911], [7.101, 5.708, 11.427], [6.639, 9.308, 7.884], [1.596, 1.596, 5.945], [1.52, 3.642, 12.37], [2.412, 4.269, 6.005], [5.782, 7.969, 11.505], [7.292, 1.776, 10.47], [9.667, 7.594, 5.641], [8.064, 9.692, 5.126], [3.514, 5.635, 9.294], [0.899, 9.18, 8.886], [7.376, 5.182, 8.136], [8.324, 5.94, 9.215], [8.922, 4.344, 15.27], [3.546, 4.016, 9.464], [4.649, 6.54, 21.063], [4.319, 8.289, 22.874], [3.17, 10.039, 22.448], [7.128, 4.79, 22.828], [6.041, 8.296, 19.15], [9.572, 8.292, 22.871], [7.17, 10.043, 20.868], [0.477, 3.009, 17.111], [0.507, 1.29, 21.341], [8.646, 9.794, 17.111], [5.763, 4.789, 21.349], [9.102, 1.352, 15.379], [3.173, 3.039, 22.445], [1.876, 4.795, 22.824], [3.181, 1.335, 18.844], [7.176, 6.534, 20.866], [6.087, 2.957, 17.188], [7.294, 10.015, 18.709], [4.646, 3.04, 21.055], [4.645, 10.042, 21.063], [9.898, 6.543, 21.058], [1.874, 1.29, 22.814], [9.571, 4.795, 22.874], [2.122, 10.083, 18.687], [0.735, 8.328, 19.244], [8.426, 6.54, 22.451], [5.762, 1.292, 21.353], [9.569, 1.285, 22.869], [8.425, 3.041, 22.456], [3.559, 6.267, 17.565], [1.921, 3.044, 20.861], [1.82, 2.925, 18.727], [4.908, 4.78, 17.159], [7.177, 3.04, 20.87], [3.456, 10.033, 17.152], [9.897, 3.044, 21.066], [0.679, 1.24, 19.18], [9.894, 1.096, 17.076], [9.891, 10.04, 21.053], [7.13, 8.289, 22.82], [10.062, 5.037, 16.897], [1.921, 10.037, 20.861], [1.926, 6.539, 20.861], [7.266, 3.026, 18.797], [7.406, 6.506, 18.658], [4.316, 1.294, 22.874], [4.665, 8.292, 17.368], [3.173, 6.539, 22.449], [3.363, 3.49, 17.57], [4.614, 1.286, 17.333], [2.06, 6.682, 18.783], [3.235, 8.349, 18.942], [1.009, 4.83, 19.113], [0.827, 6.746, 17.196], [0.512, 4.794, 21.347], [0.535, 5.426, 14.983], [1.878, 8.292, 22.818], [8.562, 4.555, 18.345], [8.828, 6.701, 17.077], [8.425, 10.039, 22.45], [7.127, 1.294, 22.829], [9.919, 8.318, 17.668], [4.182, 1.596, 15.48], [4.318, 4.785, 22.868], [0.511, 8.293, 21.343], [5.759, 8.291, 21.349], [6.114, 6.575, 17.152], [6.024, 1.259, 19.241], [6.047, 4.809, 19.189], [8.467, 1.437, 18.464], [0.708, 9.976, 17.154], [5.965, 10.102, 17.174], [2.355, 3.137, 15.463], [4.828, 4.724, 15.266], [7.169, 3.09, 15.192], [2.534, 6.587, 15.357], [8.532, 8.248, 19.108], [3.482, 10.015, 14.847], [9.127, 1.874, 13.239], [0.287, 3.392, 13.376], [7.324, 10.426, 15.312], [4.764, 3.081, 13.781], [4.351, 8.058, 15.478], [5.854, 6.609, 14.674]]}, "structure_after_r2SCAN": {"cell_angstrom": [10.5, 10.5, 28.0], "elements": "O Si Si O O Si Si O O Si O O O O O O Si Si O O O O O Si O O O O O Si O O Si Si Si O O O O O Si O Si O O Si O Si O O O O O O Si Si Si O Si O Si O O O O O Si Si Si O O O O O Hf O O O O O Hf O Hf O Hf O O O O Hf O O O O O Hf O Hf Hf O Hf O O Hf Hf O O O O Hf O O Hf O O Hf Hf O Hf Hf O Hf Hf O O O Hf O O O O Hf O Hf O O Hf Hf O O O O O O Na O Na Na O Na Na O Na Na O Na", "tags": "100010010110110111110011000011111010011100101100100110011100101100100111222212212121221211222221122221211212112212211212111111212112211222111111111111111111", "positions_angstrom": [[1.218, 3.603, 10.714], [0.858, 0.258, 6.513], [0.683, 7.931, 6.165], [0.767, 7.976, 7.795], [6.801, 2.355, 12.988], [5.648, 7.048, 6.419], [1.409, 3.101, 6.578], [4.524, 5.867, 12.204], [6.904, 7.275, 5.367], [3.169, 1.296, 11.629], [0.354, 8.965, 12.052], [8.52, 2.298, 8.04], [4.714, 1.698, 11.579], [6.422, 10.409, 12.011], [2.857, 6.079, 7.884], [2.746, 10.31, 12.168], [2.932, 6.197, 11.993], [6.336, 1.52, 11.752], [9.821, 6.783, 10.844], [2.037, 8.909, 10.041], [10.346, 3.455, 6.32], [1.143, 9.414, 5.631], [2.479, 2.394, 12.636], [9.716, 8.36, 11.001], [4.306, 6.373, 5.763], [8.108, 4.556, 6.819], [7.948, 8.412, 7.452], [8.141, 2.042, 5.567], [8.25, 8.78, 11.498], [7.967, 2.905, 9.505], [9.149, 5.245, 12.52], [2.494, 6.158, 10.445], [5.662, 6.406, 11.135], [8.178, 8.204, 5.831], [6.75, 9.157, 11.06], [1.36, 10.481, 8.036], [1.685, 6.778, 5.637], [2.627, 1.534, 10.129], [6.505, 9.432, 9.483], [2.592, 7.711, 12.472], [8.206, 0.493, 6.121], [6.148, 6.028, 7.568], [9.784, 4.729, 13.88], [6.993, 0.261, 7.215], [2.141, 5.022, 12.765], [1.934, 8.965, 11.659], [1.627, 2.932, 8.165], [8.802, 3.104, 6.644], [9.991, 9.262, 9.662], [5.395, 8.51, 7.149], [6.852, 3.969, 9.07], [8.953, 3.817, 10.446], [4.934, 6.239, 9.698], [9.749, 0.4, 6.635], [2.838, 5.842, 6.29], [2.259, 3.02, 9.6], [8.692, 5.487, 10.84], [7.079, 5.738, 11.334], [6.639, 9.308, 7.884], [1.596, 1.596, 5.945], [1.44, 3.627, 12.31], [2.412, 4.269, 6.005], [5.746, 7.982, 11.509], [7.253, 1.746, 10.401], [9.667, 7.594, 5.641], [8.064, 9.692, 5.126], [3.495, 5.625, 9.293], [0.899, 9.18, 8.886], [7.376, 5.182, 8.136], [8.346, 5.946, 9.166], [8.717, 4.403, 15.059], [3.546, 4.004, 9.475], [4.309, 6.653, 20.785], [3.979, 8.402, 22.596], [2.831, 10.153, 22.17], [6.788, 4.903, 22.55], [5.711, 8.395, 18.864], [9.232, 8.406, 22.593], [6.831, 10.156, 20.59], [0.18, 3.092, 16.846], [0.167, 1.403, 21.064], [8.337, 9.905, 16.852], [5.424, 4.902, 21.071], [8.852, 1.394, 15.102], [2.834, 3.152, 22.168], [1.536, 4.908, 22.546], [2.833, 1.442, 18.587], [6.837, 6.647, 20.588], [5.79, 3.1, 16.891], [6.979, 10.134, 18.426], [4.307, 3.153, 20.777], [4.305, 10.156, 20.785], [9.558, 6.656, 20.78], [1.534, 1.403, 22.536], [9.231, 4.908, 22.596], [1.788, 10.194, 18.422], [0.392, 8.445, 18.974], [8.087, 6.653, 22.173], [5.422, 1.405, 21.075], [9.229, 1.399, 22.592], [8.085, 3.154, 22.178], [3.277, 6.382, 17.393], [1.581, 3.157, 20.584], [1.489, 3.028, 18.461], [4.577, 4.886, 16.894], [6.837, 3.154, 20.592], [3.158, 10.147, 16.921], [9.557, 3.157, 20.788], [0.334, 1.343, 18.902], [9.604, 1.188, 16.821], [9.551, 10.153, 20.775], [6.79, 8.403, 22.542], [9.801, 5.148, 16.701], [1.581, 10.15, 20.583], [1.586, 6.653, 20.583], [6.941, 3.153, 18.526], [7.08, 6.613, 18.376], [3.976, 1.408, 22.596], [4.334, 8.39, 17.143], [2.833, 6.652, 22.171], [3.071, 3.599, 17.377], [4.31, 1.391, 17.106], [1.729, 6.807, 18.525], [2.89, 8.472, 18.696], [0.649, 4.949, 18.806], [0.53, 6.886, 16.926], [0.172, 4.907, 21.069], [0.358, 5.488, 14.819], [1.538, 8.405, 22.54], [8.243, 4.652, 18.074], [8.525, 6.791, 16.815], [8.085, 10.152, 22.172], [6.788, 1.407, 22.551], [9.596, 8.42, 17.395], [3.931, 1.704, 15.246], [3.978, 4.899, 22.591], [0.171, 8.407, 21.065], [5.42, 8.404, 21.072], [5.815, 6.664, 16.855], [5.684, 1.382, 18.953], [5.726, 4.924, 18.918], [8.124, 1.558, 18.161], [0.403, 10.075, 16.868], [5.67, 10.215, 16.896], [2.218, 3.309, 15.237], [4.254, 4.9, 15.029], [7.138, 2.941, 15.079], [2.298, 6.647, 15.145], [8.199, 8.358, 18.827], [3.214, 10.133, 14.653], [9.038, 1.863, 12.988], [0.187, 3.382, 13.289], [7.064, 10.414, 15.018], [4.691, 3.199, 13.664], [4.036, 8.166, 15.256], [5.486, 6.703, 14.451]]}, "run_times": ["melt and quench of 2 cells with the learned potential PET-MAD, 64 runs (156 atoms): 2,113 to 5,849 s each on 4 vCPUs (AMD EPYC, Intel Xeon).", "r²SCAN relaxation, 127 runs (156 atoms): 108 to 734 s each on 16 vCPUs (AMD EPYC, Intel Xeon).", "HSE06 single point, 4 runs (156 atoms): 373 to 751 s each on 16 vCPUs (AMD EPYC, Intel Xeon)."]}